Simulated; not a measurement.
{"material": "amorphous Mg₀.₈Sc₀.₂O₀.₉₄N₀.₁ on InAs", "family": "amorphous insulators on silicon, germanium and other cubic channels", "design": {"channel": "InAs", "host": "Mg", "guest": "Sc", "share": 0.2, "nitrogen": 0.1}, "what": "one cell of amorphous Mg₀.₈Sc₀.₂O₀.₉₄N₀.₁", "formula": "Mg48Sc12N6O57", "method": "Quenched from the melt with the learned potential PET-MAD, which also gave the vibrations, and relaxed with its cell in r²SCAN (our DFT code). The gap with vibrations is from one snapshot, so its difference from the gap at rest is noisy. A gap is at Γ. It passes over one filled level for every 20 anions, and up to as many empty ones that are spread over fewer than ten atoms. The optical permittivity is from r²SCAN in VASP.", "check_against_measurements": {"summary": "This method failed its check, against internal photoemission from one group on 12 channels and photoemission from seven groups on silicon. Between channels, a change in the insulator's conduction edge over the channel's valence edge was 0.68 eV off (root mean square), where 0.5 was allowed and predicting no change gives 0.70. A change of insulator was 0.69 eV off for electrons, against 0.64, and 0.87 for holes, against 0.92. Without silica, both were about twice as far off as predicting no change. Against internal photoemission, the conduction edges of insulators other than silica lay 0.5 eV too low on silicon, on average, and 0.5 eV too high on germanium. Barriers for holes were 0.7 eV too high on average, and Al₂O₃'s and HfO₂'s on silicon 0.9 to 2.3 eV too high. Nine of the alloy channels weren't compared, SiGe among them. The channel's gap, which the barrier for electrons subtracts, is unchecked, as are the density, the permittivity and the bonds.", "properties": {}}, "caveats": ["By our own rule, a cell is partly crystallised if its cations' strongest Bragg peak is over half a perfect crystal's. Glassy ones have 0.15 to 0.4 of it, and some lie between.", "The hybrid's gaps of these glasses can miss those of real films by about 2 eV either way. Silica's is 9.9 eV against a measured 8.9 (Afanas'ev and Stesmans, 2000)."], "quench_ps": 13.8, "partly_crystallised": false, "density_g_cm3": 2.932, "optical_permittivity_zz": 3.309, "gap_ev": {"r2scan": 2.979, "hse06": 3.775, "dielectric_dependent_pbe0": 4.924, "dielectric_dependent_pbe0_with_vibrations": 4.693}, "cations": {"Mg": {"anions_around": 4.417, "median_bond_angstrom": 2.019}, "Sc": {"anions_around": 5.167, "median_bond_angstrom": 2.072}}, "largest_force_left_ev_angstrom": 0.047, "structure_from_learned_potential": {"lattice_angstrom": [[11.52, 0.0, 0.0], [0.0, 11.52, 0.0], [0.0, 0.0, 11.52]], "sites_fractional": [["O", 0.5102, 0.8815, 0.6353], ["Mg", 0.924, 0.4187, 0.8062], ["O", 0.274, 0.3367, 0.7755], ["Mg", 0.5715, 0.2725, 0.2184], ["Mg", 0.3769, 0.413, 0.356], ["Mg", 0.1635, 0.3619, 0.9145], ["Mg", 0.6527, 0.2636, 0.9688], ["O", 0.0379, 0.3858, 0.2313], ["N", 0.5573, 0.8814, 0.3171], ["Sc", 0.9247, 0.6855, 0.7025], ["Mg", 0.6537, 0.8085, 0.7348], ["Mg", 0.0534, 0.2483, 0.1257], ["Mg", 0.753, 0.6286, 0.257], ["Mg", 0.0478, 0.8037, 0.993], ["O", 0.4424, 0.1225, 0.5002], ["O", 0.9395, 0.1718, 0.0319], ["Mg", 0.9525, 0.053, 0.3163], ["O", 0.4897, 0.234, 0.9486], ["Mg", 0.5423, 0.5521, 0.0811], ["O", 0.6319, 0.903, 0.8777], ["O", 0.0438, 0.2817, 0.7932], ["Mg", 0.0028, 0.015, 0.0805], ["Mg", 0.3996, 0.3346, 0.0483], ["Sc", 0.3728, 0.4823, 0.8011], ["Mg", 0.3139, 0.5947, 0.0176], ["Mg", 0.7634, 0.1555, 0.4259], ["Mg", 0.6753, 0.0562, 0.8246], ["Mg", 0.4393, 0.7318, 0.3506], ["O", 0.9387, 0.405, 0.4515], ["O", 0.5134, 0.3878, 0.7327], ["Sc", 0.9607, 0.937, 0.7901], ["O", 0.3902, 0.9624, 0.9961], ["Mg", 0.5548, 0.2458, 0.4838], ["O", 0.7135, 0.3135, 0.1225], ["O", 0.6179, 0.1705, 0.3432], ["O", 0.5551, 0.6625, 0.4805], ["O", 0.0542, 0.7482, 0.8306], ["Mg", 0.1598, 0.8012, 0.4342], ["O", 0.6911, 0.5609, 0.9858], ["O", 0.2548, 0.3013, 0.325], ["O", 0.5039, 0.4046, 0.4623], ["O", 0.091, 0.1018, 0.2119], ["Mg", 0.1722, 0.9529, 0.2622], ["Mg", 0.3138, 0.8507, 0.1087], ["Mg", 0.2808, 0.1494, 0.4655], ["Mg", 0.6658, 0.5781, 0.8159], ["O", 0.145, 0.8978, 0.0943], ["Mg", 0.9791, 0.7671, 0.2611], ["O", 0.8227, 0.766, 0.3345], ["O", 0.0087, 0.5276, 0.7105], ["O", 0.6831, 0.0964, 0.0049], ["O", 0.2279, 0.5366, 0.885], ["O", 0.0811, 0.663, 0.3561], ["Sc", 0.8641, 0.3868, 0.2926], ["Mg", 0.2264, 0.6478, 0.2711], ["O", 0.1583, 0.4673, 0.5143], ["Mg", 0.1724, 0.1497, 0.7155], ["Mg", 0.0772, 0.5839, 0.8592], ["Mg", 0.4247, 0.2364, 0.79], ["O", 0.3463, 0.5815, 0.3689], ["O", 0.0393, 0.9013, 0.3612], ["O", 0.8175, 0.9942, 0.4182], ["N", 0.2237, 0.2845, 0.0674], ["Sc", 0.9071, 0.1963, 0.8654], ["O", 0.4337, 0.4811, 0.9701], ["Mg", 0.5602, 0.7796, 0.1598], ["O", 0.4659, 0.4067, 0.2046], ["O", 0.924, 0.9162, 0.9593], ["O", 0.9596, 0.7082, 0.0984], ["O", 0.8479, 0.5159, 0.1761], ["O", 0.8955, 0.6567, 0.5348], ["O", 0.377, 0.5739, 0.6532], ["Mg", 0.2059, 0.4049, 0.1907], ["O", 0.4502, 0.1531, 0.1765], ["N", 0.4274, 0.7244, 0.0578], ["O", 0.8518, 0.0001, 0.1763], ["Mg", 0.4631, 0.0425, 0.6478], ["Mg", 0.7599, 0.9411, 0.0128], ["Sc", 0.0126, 0.5402, 0.1185], ["O", 0.5857, 0.6291, 0.2299], ["Mg", 0.5675, 0.5256, 0.3584], ["O", 0.2958, 0.0486, 0.3275], ["O", 0.2761, 0.8078, 0.2884], ["N", 0.146, 0.2181, 0.5531], ["O", 0.7013, 0.5097, 0.6465], ["Sc", 0.4692, 0.8111, 0.9068], ["Mg", 0.4049, 0.7465, 0.6725], ["Mg", 0.1412, 0.3736, 0.6617], ["O", 0.7185, 0.2697, 0.5481], ["Mg", 0.1688, 0.8214, 0.717], ["Mg", 0.799, 0.1619, 0.1393], ["Mg", 0.7999, 0.6975, 0.9977], ["Mg", 0.4786, 0.05, 0.3338], ["N", 0.7779, 0.3226, 0.8533], ["O", 0.9864, 0.8477, 0.6375], ["O", 0.8414, 0.0613, 0.7787], ["Mg", 0.501, 0.0841, 0.0291], ["Mg", 0.7249, 0.6422, 0.5207], ["Sc", 0.6639, 0.3066, 0.7124], ["O", 0.7342, 0.8085, 0.5809], ["Mg", 0.5247, 0.5106, 0.5982], ["O", 0.8709, 0.2106, 0.3015], ["O", 0.122, 0.9955, 0.7932], ["Sc", 0.2773, 0.1688, 0.201], ["Sc", 0.1003, 0.3241, 0.4269], ["O", 0.5781, 0.1528, 0.728], ["Mg", 0.0163, 0.558, 0.4768], ["Mg", 0.2846, 0.984, 0.8624], ["O", 0.5371, 0.6892, 0.7886], ["O", 0.2401, 0.756, 0.5725], ["Sc", 0.8811, 0.845, 0.494], ["Mg", 0.7882, 0.4222, 0.5258], ["O", 0.7367, 0.5063, 0.3862], ["O", 0.1951, 0.5618, 0.1356], ["Mg", 0.8024, 0.4373, 0.0251], ["Mg", 0.5896, 0.8405, 0.4937], ["Mg", 0.2728, 0.5905, 0.5265], ["O", 0.3353, 0.0966, 0.7484], ["N", 0.9831, 0.4707, 0.9643], ["O", 0.3202, 0.825, 0.8054], ["Sc", 0.7357, 0.9052, 0.2739], ["O", 0.7935, 0.7048, 0.8145], ["O", 0.7182, 0.8089, 0.1104]]}, "structure_after_r2scan": {"lattice_angstrom": [[11.379, 0.012, 0.008], [0.012, 11.691, -0.042], [0.008, -0.042, 11.502]], "sites_fractional": [["O", 0.5103, 0.8836, 0.6362], ["Mg", 0.9234, 0.4161, 0.8084], ["O", 0.2727, 0.3355, 0.7762], ["Mg", 0.5719, 0.272, 0.2199], ["Mg", 0.3763, 0.4113, 0.3561], ["Mg", 0.1594, 0.364, 0.9163], ["Mg", 0.6543, 0.2614, 0.9718], ["O", 0.0359, 0.3856, 0.231], ["N", 0.5582, 0.8823, 0.3188], ["Sc", 0.9247, 0.6842, 0.7007], ["Mg", 0.6547, 0.8103, 0.7354], ["Mg", 0.0517, 0.2472, 0.1274], ["Mg", 0.7522, 0.6286, 0.2605], ["Mg", 0.0472, 0.8034, 0.9926], ["O", 0.4433, 0.1245, 0.501], ["O", 0.9403, 0.1699, 0.0306], ["Mg", 0.9537, 0.0522, 0.3161], ["O", 0.4892, 0.2344, 0.9485], ["Mg", 0.5421, 0.5533, 0.082], ["O", 0.6319, 0.9043, 0.8783], ["O", 0.0425, 0.2823, 0.7926], ["Mg", 0.0045, 0.0152, 0.0786], ["Mg", 0.3996, 0.3366, 0.0477], ["Sc", 0.372, 0.479, 0.801], ["Mg", 0.3129, 0.5954, 0.0146], ["Mg", 0.7665, 0.1555, 0.4278], ["Mg", 0.6748, 0.0551, 0.8255], ["Mg", 0.4418, 0.733, 0.3513], ["O", 0.9364, 0.4068, 0.4493], ["O", 0.5134, 0.3845, 0.7313], ["Sc", 0.9594, 0.9352, 0.7894], ["O", 0.3875, 0.9636, 0.9951], ["Mg", 0.5545, 0.2478, 0.4841], ["O", 0.7177, 0.3124, 0.126], ["O", 0.6201, 0.1718, 0.3438], ["O", 0.553, 0.6664, 0.4832], ["O", 0.0541, 0.7466, 0.8306], ["Mg", 0.1625, 0.7986, 0.4316], ["O", 0.6921, 0.5621, 0.9857], ["O", 0.2539, 0.3006, 0.3247], ["O", 0.5041, 0.4048, 0.4631], ["O", 0.0931, 0.1012, 0.2106], ["Mg", 0.1738, 0.9531, 0.2636], ["Mg", 0.3137, 0.8516, 0.1078], ["Mg", 0.2796, 0.1495, 0.466], ["Mg", 0.6665, 0.5829, 0.8161], ["O", 0.143, 0.8958, 0.0973], ["Mg", 0.9815, 0.7678, 0.2577], ["O", 0.8238, 0.7667, 0.3331], ["O", 0.0049, 0.5269, 0.7128], ["O", 0.6829, 0.0964, 0.0065], ["O", 0.2262, 0.5362, 0.8829], ["O", 0.0821, 0.6625, 0.3516], ["Sc", 0.8593, 0.3857, 0.2908], ["Mg", 0.2309, 0.6468, 0.2688], ["O", 0.1588, 0.4667, 0.5128], ["Mg", 0.1703, 0.1532, 0.7168], ["Mg", 0.0735, 0.5838, 0.8615], ["Mg", 0.423, 0.2353, 0.7894], ["O", 0.3503, 0.5794, 0.3677], ["O", 0.0403, 0.9001, 0.3617], ["O", 0.8181, 0.9938, 0.4195], ["N", 0.2227, 0.2846, 0.0676], ["Sc", 0.9086, 0.1937, 0.864], ["O", 0.4337, 0.4812, 0.9704], ["Mg", 0.5593, 0.7808, 0.1593], ["O", 0.4668, 0.4056, 0.2049], ["O", 0.9243, 0.9156, 0.9592], ["O", 0.9604, 0.7057, 0.096], ["O", 0.8459, 0.5158, 0.1782], ["O", 0.898, 0.658, 0.5319], ["O", 0.3775, 0.5721, 0.6552], ["Mg", 0.2054, 0.4042, 0.1906], ["O", 0.4511, 0.1533, 0.1764], ["N", 0.4258, 0.7253, 0.0548], ["O", 0.8525, 0.0006, 0.1766], ["Mg", 0.4634, 0.0429, 0.6469], ["Mg", 0.7593, 0.9415, 0.0136], ["Sc", 0.012, 0.5393, 0.1198], ["O", 0.5826, 0.6329, 0.2319], ["Mg", 0.5616, 0.5296, 0.3602], ["O", 0.2964, 0.0499, 0.3275], ["O", 0.279, 0.8061, 0.2887], ["N", 0.1431, 0.2198, 0.5528], ["O", 0.7019, 0.5141, 0.6484], ["Sc", 0.4681, 0.813, 0.905], ["Mg", 0.4071, 0.7449, 0.6701], ["Mg", 0.1403, 0.3743, 0.6609], ["O", 0.72, 0.2716, 0.5489], ["Mg", 0.1678, 0.8155, 0.7138], ["Mg", 0.7999, 0.16, 0.1408], ["Mg", 0.7993, 0.6989, 0.9985], ["Mg", 0.4805, 0.0511, 0.3349], ["N", 0.7782, 0.3194, 0.8554], ["O", 0.9915, 0.8449, 0.637], ["O", 0.8414, 0.0602, 0.7786], ["Mg", 0.4982, 0.0859, 0.0275], ["Mg", 0.7245, 0.6431, 0.5217], ["Sc", 0.6643, 0.3023, 0.714], ["O", 0.737, 0.8084, 0.5817], ["Mg", 0.5257, 0.5073, 0.6004], ["O", 0.8755, 0.2102, 0.3028], ["O", 0.1169, 0.0021, 0.797], ["Sc", 0.2765, 0.1692, 0.2003], ["Sc", 0.0974, 0.3236, 0.426], ["O", 0.5792, 0.1514, 0.7284], ["Mg", 0.0163, 0.5577, 0.4704], ["Mg", 0.283, 0.984, 0.8585], ["O", 0.5377, 0.6928, 0.7886], ["O", 0.2421, 0.7518, 0.5699], ["Sc", 0.8848, 0.8447, 0.4929], ["Mg", 0.786, 0.4241, 0.5267], ["O", 0.7335, 0.5086, 0.3878], ["O", 0.1967, 0.5586, 0.1353], ["Mg", 0.8023, 0.4378, 0.0246], ["Mg", 0.591, 0.8425, 0.4952], ["Mg", 0.275, 0.588, 0.5261], ["O", 0.334, 0.0968, 0.7471], ["N", 0.9837, 0.4686, 0.9657], ["O", 0.3185, 0.8265, 0.8023], ["Sc", 0.7367, 0.9051, 0.2749], ["O", 0.7944, 0.7075, 0.8151], ["O", 0.718, 0.8107, 0.1097]]}, "run_times": ["r²SCAN and HSE06 on the channel's crystal in our DFT code (8 atoms): 52 s on 16 vCPUs (AMD EPYC).", "melt, quench and vibrations of the glass with PET-MAD, 6 runs (123 atoms): 1,158 to 2,441 s each on 4 vCPUs (AMD EPYC, Intel Xeon).", "r²SCAN relaxation of the glass in our DFT code, 6 runs (123 atoms): 142 to 513 s each on 16 vCPUs (Intel Xeon).", "levels of the glass in our DFT code, once with HSE06 and twice with dielectric-dependent PBE0, 6 runs (123 atoms): 346 to 583 s each on 16 vCPUs (AMD EPYC).", "melt and quench of the insulator on the channel with PET-MAD, 10 runs (294 atoms): 1,305 to 1,691 s each on 16 vCPUs (AMD EPYC).", "r²SCAN relaxation of the stack in our DFT code, 10 runs (294 atoms): 395 to 929 s each on 16 vCPUs (AMD EPYC, Intel Xeon)."]}